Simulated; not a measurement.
{"formula": "CaHfO3", "space_group": "Pnma", "property": "orbital make-up of the electronic states", "method": {"name": "r²SCAN, with Löwdin's projections of the states", "program": "our DFT code", "known_error": "In our tests on 61 crystals, our DFT code and VASP agreed within 0.05 eV on a centre and 1 point on a share nine times in ten, but another choice of orbitals often changes a share by 10 to 60% of itself, and typically moves a centre by 0.1 eV, or by 0.3 for an early metal's d and 0.7 for a metal's p."}, "notes": ["Our DFT code projects the states on free atoms' orbitals, made orthogonal by Löwdin's method, and our own script averages over energy, so counts and shares are approximate.", "A shell's centre is the mean energy of the middle 80% of its filled states, over all its element's atoms, and its marks are the means around their 10% and 90% points. Its count includes its share of the bonds, so a formally empty shell has one too.", "What a shell has below the lowest energy that is counted, as in the 2s bands of N, O and F, is left out, so its count can be short.", "Energies are from the valence-band top, and states are counted down to −12 eV. A shell may have gaps between its marks, so its centre is a mean and needn't be a level. Weight in a distant band can pull a mark far out, and the centre too.", "The shares of the highest filled and the lowest empty state are means over any states that are degenerate with them. Those within 0.3 eV can differ, since a flatter band nearby can outweigh that state.", "The rest of the states lies in shells that aren't named, such as most elements' outer s, or in no orbital, as between the atoms. Most metals' empty p shells aren't projected on, so their neighbours' counts and shares take in part of that weight.", "The empty d shell of Ca is projected on for the shares, and not for the counts.", "The d shell of Ca is wide enough to take in part of the neighbours' states, so its weight in the filled states can be too high.", "These states are calculated without spin–orbit coupling, which would split Hf 5d.", "The remaining notes are on the crystal's structure and ground state.", "The gap in r²SCAN is typically 20 to 30% too narrow, by our tests."], "structure": {"cell": {"a": 5.734, "b": 7.969, "c": 5.556}, "sites": [["Ca", "4c", 0.0501, 0.25, 0.4873], ["Hf", "4a", 0, 0, 0], ["O", "4c", 0.4618, 0.25, 0.6038], ["O", "8d", 0.2011, 0.5548, 0.6985]], "relaxed_in": "r²SCAN", "starting_structure": "a calculated one from the Materials Project"}, "values": {"filled_shells": {"Hf 5d": {"electrons_per_atom": 1.8, "centre_eV": -2.71, "lower_mark_eV": -3.6, "upper_mark_eV": -1.3}, "O 2p": {"electrons_per_atom": 5.1, "centre_eV": -1.64, "lower_mark_eV": -3.4, "upper_mark_eV": -0.3}}, "shares_within_0.3_eV_of_the_valence_band_top_percent": {"O 2p": 95, "Ca 3d": 2, "Hf 5d": 1, "the rest": 2}, "shares_within_0.3_eV_of_the_conduction_band_bottom_percent": {"Hf 5d": 83, "Ca 3d": 11, "O 2p": 5, "the rest": 1}, "shares_of_the_highest_filled_state_percent": {"O 2p": 97, "Ca 3d": 1, "the rest": 3}, "shares_of_the_lowest_empty_state_percent": {"Hf 5d": 86, "Ca 3d": 9, "O 2p": 4, "the rest": 1}}, "ground_state": {"method": "r²SCAN", "program": "our DFT code", "energy_above_hull_meV_per_atom": 0, "magnetic_order": "none"}, "run_times": {"this_property": ["Our DFT code, r²SCAN single point with density of states, 2 runs (20 atoms, 100 k-points, 700-point k-mesh for the density of states): 24 to 35 s each on 16 vCPUs.", "Of these, the runs added for the analysis of the shells used 6.4 vCPU-minutes.", "Of these, the runs added for the analysis of the band edges used 9.3 vCPU-minutes."]}}